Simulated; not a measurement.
{"formula": "CaMg5Bi4", "space_group": "P-3m1", "property": "Bader charges", "method": {"name": "r²SCAN+rVV10, with Bader's analysis of the density", "program": "our DFT code", "known_error": "In our tests on over 100 crystals, our DFT code's and VASP's mean charges of an element differed by 0.01 e in the median, and by about 0.3 e at most, in perchlorates, where our DFT code's match a calculation with all the electrons."}, "notes": ["Sites are numbered by element in the order of the structure's list, and are given only where an element's atoms differ by 0.05 e or more.", "A Bader charge is not an oxidation state: in a salt it's usually smaller, and in an alloy it also counts how the atoms share the space.", "Our own script averages the atoms' charges, and gives any maximum of the density on a bond between two like atoms of a non-metal or metalloid to those atoms.", "The values leave out spin–orbit coupling.", "The remaining notes are on the crystal's structure and ground state.", "Without spin–orbit coupling, the gap in r²SCAN+rVV10 of a compound of Pb, Bi or Po can be far wider than the real one, as it is in PbTe and Bi₂Te₃.", "With spin–orbit coupling a gap in r²SCAN+rVV10 is usually too narrow, so it needn't be nearer the real one than the gap without."], "structure": {"cell": {"a": 4.69, "c": 15.036}, "sites": [["Ca", "1a", 0, 0, 0], ["Mg", "1b", 0, 0, 0.5], ["Mg", "2d", "1/3", "2/3", 0.1919], ["Mg", "2d", "1/3", "2/3", 0.6795], ["Bi", "2d", "1/3", "2/3", 0.3911], ["Bi", "2d", "1/3", "2/3", 0.8766]], "relaxed_in": "r²SCAN+rVV10", "starting_structure": "a calculated one, made by putting other elements into a structure from the Materials Project or the Crystallography Open Database and relaxing it with the learned potential PET-OMat"}, "values": {"mean_charges_e": {"Ca": 1.42, "Mg": 1.53, "Bi": -2.27}, "charges_of_unlike_sites_e": {"Bi1": -2.3, "Bi2": -2.24}, "mean_basin_volumes_Å3": {"Ca": 15.7, "Mg": 8.2, "Bi": 57.5}}, "ground_state": {"method": "r²SCAN+rVV10", "program": "our DFT code", "energy_above_hull_meV_per_atom": 1, "magnetic_order": "none"}, "run_times": {"this_property": ["Our DFT code, r²SCAN+rVV10 single point with Bader charges (10 atoms, 192 k-points): 26 s on 4 vCPUs (AMD EPYC)."]}}